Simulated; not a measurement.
{"formula": "CePt5Sb", "space_group": "P-1", "property": "magnetic ground state among collinear orders", "method": {"name": "r²SCAN", "program": "dft", "known_error": "On compounds of Ce, Yb and the actinides in our tests, it told rightly whether a magnet has a net moment or is an antiferromagnet in 29 of 41, and gave moments to 30 of 43 that have no magnetic order. Its competing phases and elements may have used any of our builds. Put on one zero, their energies agreed within 0.13 meV per atom in nine of ten, but about one magnetic run in fifty ended in another state."}, "notes": ["The moments are spins alone, and a site's is that within a sphere whose radius is about 0.4 of its atom's shortest bond.", "A label such as Ce1 counts that element's sites, in the structure's order.", "The values with spin–orbit coupling rest on a further run, with no atom moved and the spins started along c. All the others leave it out. A small change in Ce's spin doesn't show that the coupling matters little.", "r²SCAN leaves the 4f electron of trivalent Ce at the Fermi level, which can make an insulator a metal. A partly filled 4f shell has several states in r²SCAN, and a calculation can end in one that is up to 0.1 eV per atom above the lowest.", "r²SCAN can give a metal moments that are too large, or that the real one lacks, and can choose the wrong order.", "The moment on Ce is the spin alone, without the orbital moment, which opposes the spin and is usually larger."], "caution": "Some of these results are doubtful; see the notes after them.", "values": {"magnetic_order": "antiferromagnetic", "kind_of_order_is_decided_in_this_method": false, "net_moment_μB_per_formula_unit": 0.0, "site_moments_μB": {"Ce1": [0.84, -0.84], "Ce2": [0.74, -0.74]}, "with_spin_orbit": {"sizes_of_spin_moments_μB": {"Ce": {"from": 0.69, "to": 0.8}}}, "without_it_on_the_same_k_points": {"sizes_of_spin_moments_μB": {"Ce": {"from": 0.74, "to": 0.84}}}, "list_of_orders_from_another_structure_or_filling": [{"order": "the ground state's order (spins opposed in 2/3 of the bridged Ce–Ce pairs at 5.37 Å, 2/3 of the other Ce–Ce pairs at 5.37 Å and 2/3 of the Ce–Ce pairs at 6.05 Å)", "energy_meV_per_magnetic_atom": -33}, {"order": "spins opposed in 2/3 of the bridged Ce–Ce pairs at 5.37 Å, 2/3 of the other Ce–Ce pairs at 5.37 Å and 1/3 of the Ce–Ce pairs at 6.05 Å", "energy_meV_per_magnetic_atom": -32}, {"order": "spins opposed in 2/3 of the bridged Ce–Ce pairs at 5.37 Å, 2/3 of the other Ce–Ce pairs at 5.37 Å and half of the Ce–Ce pairs at 6.05 Å", "energy_meV_per_magnetic_atom": -31}, {"order": "parallel spins", "energy_meV_per_magnetic_atom": 0}]}, "structure": {"cell": {"a": 5.363, "b": 5.371, "c": 10.805, "alpha": 103.39, "beta": 90.86, "gamma": 119.68}, "sites": [["Ce", "1a", 0, 0, 0], ["Ce", "1f", 0.5, 0, 0.5], ["Pt", "2i", 0.0184, 0.1391, 0.721], ["Pt", "2i", 0.125, 0.6949, 0.7238], ["Pt", "2i", 0.1588, 0.3309, 0.498], ["Pt", "2i", 0.33, 0.6175, 0.9404], ["Pt", "2i", 0.4256, 0.4116, 0.2834], ["Sb", "2i", 0.3955, 0.7947, 0.1833]], "relaxed_in": "r²SCAN", "starting_structure": "a measured one from the Crystallography Open Database"}, "ground_state": {"method": "r²SCAN", "program": "dft", "energy_above_hull_meV_per_atom": 0}, "notes_on_the_results": {"notes": ["By their coarse meshes of k-points, the list's energies can be several meV off.", "The crystal's relaxation began in space group R-3 with 14 atoms in the primitive cell, and didn't keep that symmetry.", "The magnetic order is undecided, since the lowest states are too close to rank with confidence. One of them has a net moment of 0.7 μB per formula unit, and the values are for another. Spins are opposed in half of the Ce1–Ce1 pairs at 5.37 Å and in half of the Ce2–Ce2 pairs at 5.37 Å. The spins form alternating (101) layers, 4.0 Å apart.", "This is the lowest state found from nine collinear starts. The list's distances and energies, per Ce, are from rougher runs with fewer k-points, on the structure to which parallel spins first relaxed. With the two compared states relaxed and with the full k-points, this state lies 4.0 meV per Ce below parallel spins. The list leaves out further states, from −31 up.", "Parallel spins gain 33 meV per Ce by a distortion that changes the crystal's symmetry, to which an opposed order led, and the comparison allows for that. Much of that gain may come from another filling of the f orbitals, and not from the atoms' moves.", "The list is from before parallel spins gained 33 meV per Ce, so its differences hold much of that gain, and aren't couplings of the spins."]}}